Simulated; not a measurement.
{"formula": "ScAlTe3", "space_group": "Ama2", "property": "dielectric response", "method": {"name": "r²SCAN perturbation theory for the field, and r²SCAN+rVV10 finite displacements for the vibrations, at 0 K", "program": "dft", "known_error": "In our tests against measurements, in r²SCAN, electronic permittivities over 5, in transition metals' compounds, were typically 16% too high (12 crystals), and static ones under 20 in those compounds were 13% off (10, mostly measured at room temperature)."}, "notes": ["In our tests on crystals that have gaps under 1.5 eV and no Pb or Bi, the electronic permittivity was up to 40% off.", "The indices and the reflectance, at normal incidence, hold well below the gap and above the vibrations, and the polarisability is by Clausius and Mossotti's relation. A single permittivity is a mean over directions, and the single index and the reflectance follow from the mean electronic permittivity. The principal indices are listed lowest first, and the birefringence is their spread.", "Tensors have x along a and y in the plane of a and b, and a Born tensor is that of the atom at its site's listed position, with a row for each direction of the field. An element's sites are numbered in the structure's order.", "The listed frequencies are harmonic, at Γ and transverse, with each degenerate set given once. Stability away from Γ wasn't calculated.", "The values leave out spin–orbit coupling.", "The remaining notes are on the crystal's structure and ground state.", "Without spin–orbit coupling, a narrow gap in r²SCAN+rVV10 of a compound of Sb, Te, Hg or Tl can be too wide as well as too narrow.", "With spin–orbit coupling a gap in r²SCAN+rVV10 is usually too narrow, so it needn't be nearer the real one than the gap without."], "caution": "Some of these results are doubtful; see the notes after them.", "structure": {"cell": {"a": 4.152, "b": 23.335, "c": 6.892}, "sites": [["Sc", "4b", 0.25, 0.1709, 0], ["Al", "4b", 0.25, 0.3725, 0.0813], ["Te", "4b", 0.25, 0.0732, 0.7312], ["Te", "4b", 0.25, 0.2722, 0.2595], ["Te", "4b", 0.25, 0.3878, 0.7106]], "relaxed_in": "r²SCAN+rVV10", "starting_structure": "a calculated one from the Alexandria database"}, "values": {"static_permittivity": 11.9, "electronic_permittivity": 7.73, "ionic_permittivity": 4.16, "refractive_index": 2.78, "principal_refractive_indices": [2.38, 2.959, 2.963], "birefringence": 0.583, "reflectance_below_the_gap": 0.222, "electronic_polarisability_Å3_per_formula_unit": 27.6, "static_permittivity_tensor": [[15.0, 0, 0], [0, 6.68, 0], [0, 0, 13.9]], "electronic_permittivity_tensor": [[8.78, 0, 0], [0, 5.66, 0], [0, 0, 8.76]], "born_charges_e": [{"site": "Sc", "mean": 3.48, "tensor": [[4.47, 0, 0], [0, 2.06, 0.77], [0, 0.09, 3.92]]}, {"site": "Al", "mean": 2.27, "tensor": [[2.51, 0, 0], [0, 1.11, 0.25], [0, -0.16, 3.19]]}, {"site": "Te1", "mean": -1.59, "tensor": [[-2.21, 0, 0], [0, -0.71, -0.18], [0, -0.24, -1.86]]}, {"site": "Te2", "mean": -2.08, "tensor": [[-2.11, 0, 0], [0, -1.76, -0.36], [0, -0.73, -2.37]]}, {"site": "Te3", "mean": -2.08, "tensor": [[-2.65, 0, 0], [0, -0.71, -0.35], [0, -0.7, -2.89]]}], "infrared_active_frequencies_cm-1": [39, 55, 57, 63, 67, 78, 87, 88, 114, 132, 134, 136, 177, 189, 206, 228, 228, 267, 304, 314, 342, 347], "permittivity_that_each_adds": [0.0, 0.01, 0.0, 0.03, 0.0, 0.04, 0.02, 0.0, 0.03, 0.14, 0.01, 0.0, 1.65, 0.97, 0.13, 0.04, 0.31, 0.38, 0.12, 0.0, 0.27, 0.0], "other_optical_frequencies_cm-1": [36, 65, 88, 176, 268], "highest_polar_longitudinal_frequency_cm-1": 361}, "ground_state": {"method": "r²SCAN+rVV10", "program": "dft", "energy_above_hull_meV_per_atom": 18, "magnetic_order": "none"}, "notes_on_the_results": {"notes": ["Light that passes straight through the layers has indices of 2.959 and 2.963, which differ by 0.004. The least direct gap is only 0.98 eV in r²SCAN+rVV10, whose gaps are usually too narrow, so the electronic permittivity and the figures that grow with it may be too large. In our tests r²SCAN's ε∞ was 7% above measurement in GaAs, but 29% in Cu₂O, whose band edge has d states.", "For a field straight across the layers the static permittivity is 6.68. Of the 4.16 that the ions add to the mean permittivity, 1.65 comes from the vibration at 177 cm⁻¹ (kinetic energy 85% Sc and 15% Te), 0.97 from that at 189 cm⁻¹ (70% Sc and 28% Te) and 0.38 from that at 267 cm⁻¹ (84% Al and 16% Te). The lowest vibration that adds 0.1 or more is at 132 cm⁻¹ (92% Te), and adds 0.14. The polar vibrations' mean frequency, weighted by what each adds and taken over inverse squares, is 190 cm⁻¹. That leaves out those under 87 cm⁻¹, which together add only 0.08.", "The lowest optical vibration's kinetic energy is 84% Te and 11% Sc, and the highest one's 87% Al.", "In this method a strain lowers the structure's energy, so it is mechanically unstable, and these values are for it undistorted."]}, "run_times": {"this_property": ["r²SCAN+rVV10 finite-difference Γ-point phonons with their ground state (10 atoms, 80 k-points): 2.7 min on 16 vCPUs (Intel Xeon).", "r²SCAN DFPT permittivity and Born charges with their ground state (10 atoms, 80 k-points, 308-point k-mesh for the density and further k-points of its own for the field's response): 2.1 min on 16 vCPUs (AMD EPYC).", "Together these used 78 vCPU-minutes."]}}